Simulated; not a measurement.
{"material": "amorphous SiO₂/largely crystalline HfO₂ with an oxide layer of 50% Ga and 50% Sc, at 3.6×10¹⁴ cations/cm²", "family": "thinner and thicker dipole layers between amorphous silica and largely crystalline hafnia", "design": {"dopant": "Sc", "codopant": "Ga", "share": 50, "cations": 4}, "added_cations_1e14_per_cm2": {"Ga": 1.81, "Sc": 1.81}, "method": "Learned potentials made this structure. NEP89 quenched the two films, and PET-MAD relaxed them, and then, with every mass set to 25 u, melted the middle of the stack at 5000 K, held it at 3200 K for 4.5 ps, cooled it to 1400 K in 9 ps and then to 100 K, and relaxed it. r²SCAN at 500 eV (PAW, Γ point, dipole correction) then relaxed it for up to 12 steps, towards 0.12 eV/Å. Atoms tagged 0 stayed where the potentials put them, and those tagged 2 moved as one body. The undoped stacks' and crystalline oxides' values were calculated beforehand in the DFT code, with the same PAW files. A threshold shift is the vacuum step of a blank, which is the same stack with a layer of HfO₂, less this stack's. The blank's layer has as many cations as this one. What HSE06 adds to the blank is taken from a blank with eight. No cell was tested for whether bonds still join the silica to the hafnia.", "check_against_measurements": "At this dose the method failed its check. With La, Al and Y, mean shifts from the blank were 0.165 V off, where predicting no shift gives 0.166, though the three came out in the measured order. From the stack with no layer, which wasn't the check's zero, they were 0.05 V off. The measured values were interpolated or scaled from other doses, and the other elements and quantities are unchecked at this one. No measured shift was compared for Ga. Measured with Sc alone, in other stacks: −0.05 V for a whole film of its oxide, with fixed charge taken out (Adachi et al., ECS Transactions 11(4), 157, 2007).", "limits": "There is no silicon channel, gate metal or fixed charge, and the layer was put at the interface by hand. The potentials have no explicit long-range electrostatics. PET-MAD's energies favour large dipoles more than r²SCAN's do, so it probably exaggerates differences between layers. The slab's free faces can set its gap. The melt's height is fixed by an assumed volume for each oxide, which the added thickness mostly repeats.", "note": "This is one small glass. Its step scatters from glass to glass by 0.6 to 1.2 V, depending on the layer, so only the mean of many is a prediction. A state's shares are as the DFT code divides it among the atoms, and another division would give other shares.", "zero_of_the_shifts": "The blank only adds HfO₂ to HfO₂, which should shift nothing, yet its vacuum step lies 0.21 ± 0.05 V from that of the stack with no layer, for an unknown cause. So the zero of these shifts is unsure by about that much, and those from the blank were mostly more negative than the measured ones. This layer's mean shift is negative from the blank and positive from the stack with no layer, so the calculation doesn't show which way it moves a threshold.", "threshold_shift_of_all_cells_V": {"mean": -0.055, "standard_error": 0.077, "cells": 127, "mean_from_the_stack_with_no_layer": 0.153}, "r2SCAN": {"vacuum_step_hafnia_less_silica_eV": -0.76, "slab_gap_eV": 4.545, "highest_filled_state_shares": {"O": 0.95, "Si": 0.0, "Hf": 0.04, "Ga": 0.0, "Sc": 0.0}, "lowest_empty_state_shares": {"O": 0.4, "Si": 0.0, "Hf": 0.59, "Ga": 0.0, "Sc": 0.0}, "threshold_shift_V": -0.199, "largest_force_left_eV_per_angstrom": 0.118, "dopants": {"Ga": {"effective_coordination_number": 3.69, "oxygen_bond_angstrom": 1.85, "share_of_its_oxygens_on_Si": 0.29, "share_of_its_oxygens_on_Hf": 0.71}, "Sc": {"effective_coordination_number": 5.0, "oxygen_bond_angstrom": 2.081, "share_of_its_oxygens_on_Si": 0.3, "share_of_its_oxygens_on_Hf": 0.8}}, "Si_O_Si_bridges": 46, "oxygens_on_one_Si": 4, "O_O_bonds": 0}, "structure_from_the_learned_potentials": {"cell_angstrom": [10.5, 10.5, 28.0], "elements": "O O O Si O O Si Si O O O O O O Si O O Si Si O O O Si O O Si Si Si Si O O O Si Si O O O O O O O O O Si O Si O O O O O O Si Si Si O Si O Si O Si O O Si O Si Si O O O O O O O Hf O O O Hf O O O Hf O O O O Hf Hf Hf O Hf Hf Hf O Hf Hf O Hf O Hf Hf O O O Hf Hf O O O O O Hf O O O Hf O O O Hf Hf O Hf O Hf Hf O O O O O O O O O Hf O O O O O O O O Ga O Sc O O Ga O Sc O", "tags": "0010101110110011100001100000111101010111100011001100110001111111000011002121222112111212221121211121112122122111121222122221211111122211222212121111111111", "positions_angstrom": [[1.993, 1.491, 9.045], [4.124, 2.274, 7.648], [2.183, 9.417, 12.354], [9.264, 4.665, 6.123], [8.993, 8.979, 10.412], [5.684, 2.677, 5.616], [5.121, 0.006, 9.567], [3.771, 3.783, 11.488], [8.227, 0.729, 10.547], [8.797, 4.752, 7.678], [7.337, 8.051, 12.14], [0.912, 5.765, 9.922], [2.145, 7.383, 8.108], [10.11, 0.345, 8.8], [6.308, 5.4, 10.586], [10.168, 8.157, 12.507], [3.581, 3.286, 9.961], [0.971, 0.713, 8.037], [4.201, 2.12, 6.042], [4.209, 0.537, 5.68], [8.827, 8.846, 6.133], [4.101, 2.755, 12.684], [8.742, 10.236, 9.406], [0.707, 1.694, 6.754], [6.186, 9.282, 6.112], [2.077, 8.446, 6.875], [9.853, 7.606, 6.443], [4.667, 9.713, 6.501], [5.265, 1.717, 13.195], [4.635, 8.416, 12.084], [7.61, 5.347, 11.554], [8.076, 3.117, 10.113], [0.854, 7.152, 9.072], [8.68, 4.974, 12.702], [7.365, 2.613, 7.747], [5.063, 4.744, 11.38], [4.688, 10.034, 8.089], [3.821, 10.437, 10.551], [1.744, 6.819, 12.231], [1.012, 8.339, 10.197], [4.47, 0.286, 13.088], [10.065, 7.369, 8.069], [2.804, 2.816, 5.469], [7.881, 3.848, 8.665], [5.862, 1.45, 9.685], [7.126, 1.866, 10.648], [1.689, 9.894, 7.48], [1.978, 3.761, 7.746], [10.214, 5.14, 12.16], [5.866, 6.914, 10.308], [3.549, 8.567, 6.2], [7.71, 10.076, 8.136], [3.755, 9.791, 12.046], [1.162, 5.463, 11.524], [2.926, 2.761, 8.615], [8.186, 3.61, 5.45], [1.425, 3.113, 6.361], [6.166, 9.459, 10.236], [8.707, 8.944, 12.039], [8.543, 10.09, 13.116], [6.004, 8.204, 11.234], [8.48, 3.605, 13.441], [6.503, 1.959, 12.129], [1.184, 8.273, 11.798], [9.304, 6.249, 5.707], [7.235, 2.443, 6.125], [7.643, 9.903, 6.526], [7.726, 0.898, 5.834], [6.655, 4.844, 9.104], [2.302, 4.388, 11.828], [0.268, 4.088, 5.79], [0.856, 7.983, 5.892], [8.326, 4.869, 22.497], [9.438, 8.367, 18.938], [1.781, 3.116, 22.121], [9.645, 6.636, 17.073], [8.323, 1.369, 22.493], [0.31, 10.117, 20.736], [9.696, 8.366, 21.022], [1.222, 3.014, 16.762], [4.197, 10.089, 16.856], [0.308, 3.118, 20.734], [5.603, 8.442, 16.962], [9.227, 10.036, 17.073], [9.451, 4.828, 18.889], [3.033, 10.124, 20.538], [1.753, 5.091, 18.138], [1.782, 10.117, 22.123], [1.782, 6.615, 22.117], [7.033, 6.616, 22.125], [6.67, 3.025, 16.862], [2.719, 3.121, 18.311], [4.448, 8.369, 21.02], [2.774, 10.129, 18.308], [3.076, 8.369, 22.489], [7.879, 10.195, 18.512], [8.156, 6.57, 18.456], [9.884, 8.524, 15.201], [7.029, 3.116, 22.122], [1.66, 1.373, 18.59], [8.027, 3.187, 18.445], [0.18, 4.832, 16.872], [0.633, 1.368, 22.549], [6.904, 8.405, 18.52], [3.076, 4.866, 22.488], [9.696, 1.367, 21.022], [0.045, 1.363, 17.03], [5.885, 8.37, 22.55], [5.558, 3.116, 20.732], [4.152, 1.344, 18.802], [9.405, 1.48, 18.758], [0.67, 5.727, 15.15], [5.378, 1.391, 17.137], [3.035, 6.618, 20.534], [6.586, 8.319, 15.088], [5.561, 6.618, 20.735], [4.443, 1.366, 21.022], [0.635, 4.87, 22.547], [9.136, 3.501, 16.709], [8.284, 10.117, 20.538], [7.031, 10.117, 22.122], [9.694, 4.867, 21.022], [8.326, 8.367, 22.495], [5.53, 4.828, 17.028], [0.635, 8.364, 22.548], [3.109, 6.634, 18.439], [0.028, 8.511, 17.184], [6.797, 1.404, 18.702], [1.242, 10.216, 16.81], [4.142, 3.131, 16.886], [6.88, 4.866, 18.625], [8.283, 6.617, 20.539], [0.31, 6.616, 20.728], [5.884, 4.867, 22.546], [4.216, 8.402, 18.874], [4.197, 4.858, 18.863], [4.447, 4.867, 21.018], [5.882, 1.366, 22.548], [3.029, 3.112, 20.535], [3.075, 1.368, 22.498], [4.347, 6.664, 16.842], [8.28, 3.12, 20.538], [1.759, 8.156, 18.176], [5.562, 10.118, 20.729], [5.922, 1.795, 14.671], [6.967, 6.534, 14.916], [9.087, 1.304, 15.404], [7.791, 2.824, 15.074], [6.167, 4.914, 15.054], [6.714, 10.302, 16.716], [10.19, 6.982, 14.331], [8.544, 6.207, 13.862], [8.29, 9.94, 15.09], [6.9, 6.554, 16.85]]}, "structure_after_r2SCAN": {"cell_angstrom": [10.5, 10.5, 28.0], "elements": "O O O Si O O Si Si O O O O O O Si O O Si Si O O O Si O O Si Si Si Si O O O Si Si O O O O O O O O O Si O Si O O O O O O Si Si Si O Si O Si O Si O O Si O Si Si O O O O O O O Hf O O O Hf O O O Hf O O O O Hf Hf Hf O Hf Hf Hf O Hf Hf O Hf O Hf Hf O O O Hf Hf O O O O O Hf O O O Hf O O O Hf Hf O Hf O Hf Hf O O O O O O O O O Hf O O O O O O O O Ga O Sc O O Ga O Sc O", "tags": "0010101110110011100001100000111101010111100011001100110001111111000011002121222112111212221121211121112122122111121222122221211111122211222212121111111111", "positions_angstrom": [[1.993, 1.491, 9.045], [4.124, 2.274, 7.648], [2.144, 9.499, 12.311], [9.264, 4.665, 6.123], [8.944, 8.97, 10.352], [5.684, 2.677, 5.616], [5.105, 0.053, 9.554], [3.769, 3.85, 11.458], [8.223, 0.765, 10.501], [8.797, 4.752, 7.678], [7.282, 8.086, 12.096], [0.925, 5.776, 9.912], [2.145, 7.383, 8.108], [10.11, 0.345, 8.8], [6.292, 5.467, 10.5], [10.142, 8.225, 12.44], [3.563, 3.33, 9.945], [0.971, 0.713, 8.037], [4.201, 2.12, 6.042], [4.209, 0.537, 5.68], [8.827, 8.846, 6.133], [4.078, 2.806, 12.639], [8.735, 10.253, 9.386], [0.707, 1.694, 6.754], [6.186, 9.282, 6.112], [2.077, 8.446, 6.875], [9.853, 7.606, 6.443], [4.667, 9.713, 6.501], [5.224, 1.77, 13.157], [4.587, 8.467, 12.047], [7.638, 5.508, 11.402], [8.059, 3.155, 10.126], [0.854, 7.152, 9.072], [8.652, 5.137, 12.601], [7.365, 2.613, 7.747], [5.088, 4.776, 11.332], [4.688, 10.034, 8.089], [3.805, 10.507, 10.534], [1.749, 6.903, 12.188], [0.992, 8.375, 10.156], [4.43, 0.338, 13.082], [10.065, 7.369, 8.069], [2.804, 2.816, 5.469], [7.881, 3.848, 8.665], [5.852, 1.491, 9.658], [7.114, 1.889, 10.634], [1.689, 9.894, 7.48], [1.978, 3.761, 7.746], [10.21, 5.237, 12.127], [5.786, 6.969, 10.234], [3.549, 8.567, 6.2], [7.71, 10.076, 8.136], [3.722, 9.853, 12.024], [1.168, 5.53, 11.524], [2.926, 2.761, 8.615], [8.186, 3.61, 5.45], [1.425, 3.113, 6.361], [6.144, 9.512, 10.23], [8.658, 8.974, 11.97], [8.49, 10.173, 12.973], [5.948, 8.239, 11.19], [8.378, 3.746, 13.26], [6.482, 1.945, 12.111], [1.165, 8.341, 11.754], [9.304, 6.249, 5.707], [7.235, 2.443, 6.125], [7.643, 9.903, 6.526], [7.726, 0.898, 5.834], [6.634, 4.855, 9.04], [2.317, 4.468, 11.828], [0.268, 4.088, 5.79], [0.856, 7.983, 5.892], [8.314, 5.177, 22.289], [9.422, 8.662, 18.738], [1.77, 3.424, 21.913], [9.612, 6.923, 16.872], [8.312, 1.678, 22.285], [0.299, 10.426, 20.528], [9.685, 8.675, 20.814], [1.183, 3.3, 16.598], [4.166, 10.386, 16.652], [0.297, 3.427, 20.526], [5.562, 8.732, 16.785], [9.214, 10.319, 16.89], [9.439, 5.119, 18.676], [3.022, 10.432, 20.33], [1.737, 5.385, 17.953], [1.771, 10.426, 21.915], [1.771, 6.924, 21.909], [7.022, 6.925, 21.917], [6.627, 3.336, 16.678], [2.697, 3.408, 18.113], [4.437, 8.677, 20.811], [2.755, 10.424, 18.107], [3.065, 8.677, 22.281], [7.858, 10.489, 18.32], [8.12, 6.869, 18.25], [9.845, 8.774, 15.038], [7.018, 3.425, 21.914], [1.634, 1.654, 18.395], [7.994, 3.48, 18.248], [0.143, 5.1, 16.731], [0.622, 1.676, 22.341], [6.885, 8.686, 18.327], [3.065, 5.175, 22.28], [9.685, 1.676, 20.814], [0.025, 1.638, 16.835], [5.874, 8.679, 22.342], [5.547, 3.424, 20.523], [4.124, 1.648, 18.592], [9.385, 1.781, 18.554], [0.662, 5.955, 15.0], [5.356, 1.679, 16.918], [3.023, 6.927, 20.325], [6.557, 8.603, 14.902], [5.549, 6.927, 20.527], [4.432, 1.675, 20.814], [0.624, 5.178, 22.339], [9.091, 3.784, 16.498], [8.273, 10.426, 20.33], [7.02, 10.426, 21.914], [9.683, 5.176, 20.814], [8.315, 8.676, 22.287], [5.483, 5.116, 16.838], [0.624, 8.673, 22.34], [3.082, 6.93, 18.241], [0.01, 8.797, 17.002], [6.779, 1.702, 18.494], [1.22, 10.501, 16.614], [4.103, 3.422, 16.682], [6.859, 5.169, 18.427], [8.271, 6.926, 20.331], [0.299, 6.925, 20.52], [5.873, 5.175, 22.338], [4.206, 8.704, 18.662], [4.185, 5.161, 18.65], [4.436, 5.175, 20.809], [5.871, 1.675, 22.34], [3.018, 3.421, 20.326], [3.064, 1.677, 22.289], [4.307, 6.968, 16.639], [8.269, 3.429, 20.33], [1.747, 8.448, 17.975], [5.551, 10.427, 20.521], [5.854, 1.941, 14.633], [6.89, 6.811, 14.726], [9.05, 1.555, 15.216], [7.762, 3.05, 14.944], [6.064, 5.208, 14.848], [6.693, 10.567, 16.546], [10.12, 7.186, 14.249], [8.507, 6.351, 13.769], [8.245, 10.177, 14.949], [6.86, 6.843, 16.65]]}, "run_times": ["melt and quench of 2 cells with the learned potential PET-MAD, 64 runs (154 atoms): 1,962 to 5,348 s each on 4 vCPUs (AMD EPYC, Intel Xeon).", "r²SCAN relaxation, 128 runs (154 atoms): 89 to 797 s each on 16 vCPUs (AMD EPYC, Intel Xeon).", "HSE06 single point, 4 runs (154 atoms): 390 to 873 s each on 16 vCPUs (AMD EPYC, Intel Xeon)."]}